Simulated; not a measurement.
{"formula": "Zr6Co16Al7", "space_group": "Fm-3m", "property": "magnetic ground state among collinear orders", "method": {"name": "r²SCAN", "program": "dft", "known_error": "On metals of V to Ni other than oxides and halides in our tests, it told rightly whether a magnet has a net moment or is an antiferromagnet in 82 of 96, made strong magnets' net moments 14% too large on average, and gave moments to 13 of 22 that have no magnetic order. Its competing phases and elements may have used any of our builds. Put on one zero, their energies agreed within 0.13 meV per atom in nine of ten, but about one magnetic run in fifty ended in another state."}, "notes": ["The moments are spins alone, and a site's is that within a sphere whose radius is about 0.4 of its atom's shortest bond.", "A label such as Co1 counts that element's sites, in the structure's order.", "The polarisation is averaged over about 0.1 eV.", "Moments that are too large can reverse the polarisation's sign, as they do in iron.", "r²SCAN puts the magnetic metals Cr, Fe and Co too low in energy beside many of their compounds, so one that has been made can seem unstable, most of all where that element is among its competing phases.", "In our tests r²SCAN made most magnetic metals' net moments too large, a few by over half. A weak moment can be several times too large, and even a large one may not be real."], "caution": "Some of these results are doubtful; see the notes after them.", "structure": {"cell": {"a": 11.677}, "sites": [["Zr", "24e", 0.2818, 0, 0], ["Co", "32f", 0.1235, 0.1235, 0.1235], ["Co", "32f", 0.3249, 0.3249, 0.3249], ["Al", "4a", 0, 0, 0], ["Al", "24d", 0, 0.25, 0.25]], "relaxed_in": "r²SCAN", "starting_structure": "a calculated one from the Alexandria database"}, "values": {"magnetic_order": "ferrimagnetic", "kind_of_order_is_decided_in_this_method": true, "net_moment_μB_per_formula_unit": 0.47, "magnetisation_T": 0.014, "site_moments_μB": {"Co1": [1.16, -1.16], "Co2": [1.33, -1.28], "Al2": [0.03, -0.03, 0.0]}, "spin_polarisation_at_fermi_level_percent": 6, "list_of_orders": [{"order": "the ground state's order (spins opposed in none of the Co2–Co2 pairs at 2.47 Å, none of the Co1–Co2 pairs at 2.48 Å and 2/3 of the Co1–Co1 pairs at 2.89 Å)", "energy_meV_per_magnetic_atom": -7.0}, {"order": "spins opposed in none of the Co2–Co2 pairs at 2.47 Å, none of the Co1–Co2 pairs at 2.48 Å and 1/3 of the Co1–Co1 pairs at 2.89 Å", "energy_meV_per_magnetic_atom": -4.0}, {"order": "parallel spins (0.9 μB on Co)", "energy_meV_per_magnetic_atom": 0}]}, "ground_state": {"method": "r²SCAN", "program": "dft", "energy_above_hull_meV_per_atom": 93}, "notes_on_the_results": {"notes": ["By their coarse meshes of k-points, the list's energies can be several meV off.", "Spins are parallel out to 2.50 Å, and opposed in 2/3 of the Co1–Co1 pairs at 2.88 Å and in none of the Co1–Co2 pairs at 4.07 Å.", "This is the lowest state found from 72 collinear starts. The list's distances and energies, per Co, are from rougher runs with fewer k-points, on the structure relaxed from parallel spins. With the two compared states relaxed and with the full k-points, this state lies 10.6 meV per Co below parallel spins. The list leaves out further states, from +1.1 up.", "In its magnetic order, a distortion strains the crystal by up to 0.4% and shifts atoms by up to 0.02 Å, which is averaged out in the structure that is given."]}}